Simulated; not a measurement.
{"formula": "SnSe", "space_group": "Pnma", "property": "the electronic and static permittivities, Born charges and optical vibrations at Γ", "method": {"name": "the dielectric response, starting from the crystal as relaxed in RPBE", "program": "our DFT code", "run_in": "RPBE", "as_run": ["Our DFT code calculated the response to a field and the vibrations at Γ by perturbation theory in RPBE, for the relaxed crystal."], "by_quantity": ["birefringence: RPBE, of the electrons alone, at long wavelengths; in size", "refractive index: RPBE, of the electrons alone, at long wavelengths"], "in_general": "Perturbation theory gives the electronic permittivity and, except in most magnets, the Born charges. Where it can't take the ground state's functional, another stands in. Harmonic vibrations give the ions' part. Against measurements, r²SCAN's electronic permittivity was typically 5% off (HSE06's 2%), at worst 31% high or 66% low, and the top frequency 3%. Across 120 crystals, r²SCAN's static permittivity was typically 4% off below 20, and 21% above. Our DFT code gives the electrons' response and force constants. A repeat uses VASP. Our own scripts take slopes where runs give only forces or Berry phases, impose symmetry and sum rules, find the modes, and apply Gonze and Lee's formulas.", "caveats": ["In our tests r²SCAN's ε∞ was 7% above measurement in GaAs, but 29% in Cu₂O, whose band edge has d states."]}, "notes": ["Our DFT code calculated the response to a field and the vibrations at Γ by perturbation theory in RPBE, for the relaxed crystal."], "caution": "Some of these results are doubtful; see the notes after them.", "values": {"electronic_permittivity": 12.23, "static_permittivity": 22.7, "refractive_index": 3.497, "birefringence": 0.407, "lowest_optical_vibration_at_Γ_in_cm⁻¹": 18, "highest_vibration_at_Γ_without_the_longitudinal_shift_in_cm⁻¹": 184, "highest_vibration_at_Γ_with_the_longitudinal_shift_in_cm⁻¹": 184}, "structure": {"cell": {"a": 12.352, "b": 4.223, "c": 4.802}, "sites": [["Sn", "4c", 0.1286, 0.25, 0.1315], ["Se", "4c", 0.3501, 0.25, 0.0197]], "relaxed_in": "RPBE", "starting_structure": "a calculated one from the Materials Project"}, "notes_on_the_results": {"notes": ["Electronic permittivity ε∞, with the ions held: 10.62 along a, 13.44 along b and 12.63 along c, with a mean of 12.23. Well below the gap and above the vibrations, the mean gives a refractive index of 3.497, and the birefringence is 0.407. Light that passes straight through the layers has indices of 3.553 and 3.666, which differ by 0.113. In RPBE, whose gaps are usually too narrow, the least direct gap is only 1.21 eV, so the index and the figures that follow from it may be too large. In our tests r²SCAN's ε∞ was 7% above measurement in GaAs, but 29% in Cu₂O, whose band edge has d states.", "Born charges in e, as means over directions: Sn +2.91 (principal values +2.21, +3.08 and +3.43), Se −2.91 (principal values −3.43, −3.36 and −1.93).", "Static permittivity, with the ions free and the cell held: 15.5 along a, 30.0 along b and 22.6 along c, with a mean of 22.7. For a field straight across the layers it is 15.5. Of the 10.5 that the ions add to the mean, 5.54 comes from the vibration at 108 cm⁻¹ (kinetic energy 60% Se and 40% Sn), 2.03 from that at 136 cm⁻¹ (56% Se and 44% Sn) and 1.23 from that at 155 cm⁻¹ (62% Se and 38% Sn). The lowest vibration that adds 0.1 or more is at 60 cm⁻¹ (60% Sn and 40% Se), and adds 1.00. The polar vibrations' mean frequency, weighted by what each adds and taken over inverse squares, is 104 cm⁻¹.", "Optical vibrations at Γ, without the longitudinal shift, run from 18 to 184 cm⁻¹, and number 21. The lowest one's kinetic energy is 61% Sn and 39% Se, and the highest one's 64% Se and 36% Sn. With the field that a long polar wave brings, the polar vibrations reach 183 cm⁻¹ at most, so the highest frequency is still the 184 of one that isn't polar.", "The lowest frequency is too near zero to tell whether the crystal would distort, since for such a vibration a real one under 20 cm⁻¹ can't be told from an imaginary one."], "on_the_method": {"caveats": ["In RPBE, whose gaps are usually too narrow, the least direct gap is only 1.21 eV, so the index and the figures that follow from it may be too large.", "The lowest frequency is too near zero to tell whether the crystal would distort, since for such a vibration a real one under 20 cm⁻¹ can't be told from an imaginary one."]}}, "run_times": {"this_calculation": ["Our DFT code, RPBE DFPT Γ-point phonons, permittivity and Born charges with their ground state (8 atoms, 100 k-points, 1,008-point k-mesh for the field's response in a reduced basis): 2.3 min on 16 vCPUs (Intel Xeon)."]}}